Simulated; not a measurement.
{"formula": "Mg2Cu2Au3", "space_group": "Cmmm", "property": "relaxed structure and formation energy", "method": {"name": "r²SCAN", "program": "our DFT code", "known_error": "On alloys and other crystals with few anions or none in our tests, it missed measured formation enthalpies by 0.05 eV per atom and volumes by 1.5% on average. Its competing phases and elements may have used any of our builds. Put on one zero, their energies agreed within 0.13 meV per atom in nine of ten, but about one magnetic run in fifty ended in another state."}, "notes": ["A learned potential took the relaxation's first steps, and DFT finished it. No distortion of lower symmetry was looked for, except any that an order of spins or orbitals brings, so the crystal may be unstable against one.", "The values with spin–orbit coupling rest on a further run, with no atom moved. All the others leave it out. In our tests on six compounds, our DFT code and VASP differed by 0.01 eV per atom on average in the coupling's effect on the formation energy.", "The hull is built from a list of measured and predicted phases of these elements, in the same method. Most of those were relaxed by a learned potential and then loosely by DFT, which in a few left the potential's cell as it was.", "In our tests the cohesive energies of 22 transition metals missed by 0.4 eV per atom on average, and a compound carries its elements' errors in proportion.", "The states at the Fermi level are averaged over about 0.1 eV.", "A label such as Au1 counts that element's sites, in the structure's order.", "The formation energy is relative to hcp Mg, fcc Cu and fcc Au.", "Our list of phases has no other structure of this formula, so none was compared."], "values": {"formation_energy_eV_per_atom": -0.291, "energy_above_hull_meV_per_atom": 89, "cohesive_energy_eV_per_atom": 3.36, "band_gap_eV": 0.0, "states_at_fermi_level_per_eV_per_atom": 0.29, "unenhanced_sommerfeld_coefficient_mJ_per_K2_per_mol_of_atoms": 0.68, "density_g_per_cm3": 11.41, "volume_Å3_per_atom": 15.94, "magnetic_order": "none", "formation_energy_with_spin_orbit_eV_per_atom": -0.302, "band_gap_with_spin_orbit_eV": 0.0, "states_at_fermi_level_with_spin_orbit_per_eV_per_atom": 0.29, "dimensions_of_bonding": 3, "is_polar": false, "nearest_neighbours_Å": {"Cu–Cu": 2.37, "Cu–Au": 2.66, "Mg–Cu": 2.67, "Mg–Au": 2.88}, "neighbours": {"Mg": "1 Cu at 2.67 Å, 8 Au (4 at 2.88 and 4 at 2.90 Å) and 3 Mg (2 at 2.95 and 1 at 3.10 Å) [cuboctahedron]", "Cu": "4 Cu (2 at 2.37 and 2 at 2.95 Å, the nearest two 109° apart), 6 Au (4 at 2.66 and 2 at 2.87 Å) and 1 Mg at 2.67 Å", "Au1": "8 Mg at 2.88 Å and 4 Au (2 at 2.95 and 2 at 3.13 Å) [cuboctahedron]", "Au2": "6 Cu (4 at 2.66 and 2 at 2.87 Å), 4 Mg at 2.90 Å and 3 Au (2 at 2.95 and 1 at 3.13 Å)"}, "lowest_mixture_of_other_formulas": [{"formula": "Mg2Au3", "space_group": "I4/mmm", "share_of_atoms": 0.714, "formation_energy_eV_per_atom": -0.533, "structure_is_from": "Alexandria"}, {"formula": "Cu", "share_of_atoms": 0.286}], "energy_above_that_mixture_meV_per_atom": 89}, "structure": {"cell": {"a": 3.858, "b": 19.629, "c": 2.947}, "sites": [["Mg", "4i", 0, 0.079, 0], ["Cu", "4i", 0, 0.215, 0], ["Au", "2c", 0.5, 0, 0.5], ["Au", "4j", 0, 0.3404, 0.5]], "relaxed_in": "r²SCAN", "before_relaxation": {"source": "a calculated one from the Alexandria database", "space_group": "Cmmm", "cell": {"a": 3.871, "b": 19.808, "c": 3.023}, "sites": [["Mg", "4i", 0, 0.0786, 0], ["Cu", "4i", 0, 0.2143, 0], ["Au", "2c", 0.5, 0, 0.5], ["Au", "4j", 0, 0.3412, 0.5]]}}, "notes_on_the_results": {"notes": ["No lower state came from starting with parallel spins."]}, "run_times": {"relaxation_and_ground_state": ["The learned potential PET-MAD, first guess at the structure, which DFT may not use (7 atoms): 16 s on 4 vCPUs (AMD EPYC).", "Our DFT code, r²SCAN single point, 5 runs (7 atoms): from 12 s (280 k-points, light settings) to 29 s (800 k-points) on 4 vCPUs (Intel Xeon), summing to 97 s.", "Our DFT code, r²SCAN relaxation (7 atoms, 320 k-points, 5 steps): 27 s on 4 vCPUs (Intel Xeon).", "Our DFT code, r²SCAN relaxation (7 atoms, 800 k-points, 6 steps): 9 s on 16 vCPUs (AMD EPYC).", "Our DFT code, r²SCAN single point with band energies (7 atoms, 360 k-points, bands at 345 k-points): 11 s on 16 vCPUs (Intel Xeon).", "Our DFT code, r²SCAN single point with density of states (7 atoms, 196 k-points, 1,568-point k-mesh for the density of states): 28 s on 4 vCPUs (Intel Xeon).", "Our DFT code, r²SCAN+SOC single point with density of states (7 atoms, 196 k-points, 1,568-point k-mesh for the density of states): 41 s on 16 vCPUs (Intel Xeon).", "Together these used 27 vCPU-minutes."]}}